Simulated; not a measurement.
{"series": "The structure and bands of amorphous In–Ga–Zn oxides with In:Ga = 1:3", "what_changes": "Zn's share of the cations, and the rate of cooling where the members' names differ in it", "about": "These values are gathered from the members' own records, and the series may have further members that aren't given here. A pair of members is compared in the methods that have both. The methods disagree on it if two put it in opposite orders, each by more than any stated margin, and it's otherwise too close to tell if one is within that margin. Signs are counted likewise. A percentage is null where the mean size is within the margin. Agreement between methods doesn't show that they're right.", "quantities": [{"quantity": "gap, in eV", "methods_and_checks": ["Plane-wave PAW calculations in the DFT code, on periodic amorphous cells of about 72 metal atoms, which a learned potential quenched and r²SCAN relaxed. The other methods are single points there, and the nuclei are at rest. DD-PBE0 has 1/ε∞ of exact exchange, and HISS is a double range-separated hybrid. DD-RSH-CAM has Thomas and Fermi's range here, counting the d shells, which isn't fitted to ε(q) as the published method's is. Each value is from six to eight cells, which the methods share, so they can agree on a difference that is only the cells' scatter. Cells that began to crystallise were dropped, and r²SCAN aged the rest by keeping the lower forms that passing defects set off. Real films are sputtered or grown, and not quenched. The gap is from the highest filled level to the lowest empty one. The former is a localised tail state, so it isn't a Tauc gap. Before any ageing, eight cells of InGaZnO₄ that were three times as large had mean gaps at Γ 11 ± 4% narrower in r²SCAN and 7 ± 2% in HSE06 than eight of this size (with standard errors). So the gap isn't converged in size, probably since a larger cell holds a deeper tail state. Against measured films, r²SCAN's densities of InGaZnO₄, In₂O₃ and Ga₂O₃ were 2.3% off and the peaks of six bond lengths 0.9% (root mean squares), within our bars of 5 and 2%. Ten measured gaps, of eight compositions from In:Ga:Zn 1:0:1 to Ga₂O₃, were compared with the nearest of ours. On average HSE06's were 21% too narrow, which misses our bar of 15%, r²SCAN's 56%, TASK's 25% and those of G₀W₀ on r²SCAN 6%, while HISS's were 8% too wide, DD-PBE0's 9% and DD-RSH-CAM's 34%. A measured gap is an extrapolated onset, which leaves out the tail states that set these. HSE06's changes with composition were off by 18% of the measured changes (0.14 eV), within our bar of 50%. With no bar set, for InGaZnO₄ and Ga₂O₃ the root of DD-PBE0's ε∞ was 3 to 5% under the refractive index at 620 to 980 nm, and that ε∞ with the ions' part was 1 and 10% over the static permittivity. The masses and edges weren't checked."], "members": [{"member": "In:Ga:Zn = 1:3:2, cooled at 10 K/ps", "note": "r²SCAN's standard error over 8 cells is 0.03. The two DD hybrids take 1/ε∞ = 0.294.", "r²SCAN": 1.67, "TASK": 2.71, "HSE06": 2.83, "HISS": 3.77, "DD-PBE0": 3.97, "DD-RSH-CAM": 4.75, "G₀W₀ on r²SCAN": 3.39}, {"member": "In:Ga:Zn = 1:3:6, cooled at 10 K/ps", "note": "r²SCAN's standard error over 8 cells is 0.05. The two DD hybrids take 1/ε∞ = 0.288.", "r²SCAN": 1.45, "TASK": 2.44, "HSE06": 2.63, "HISS": 3.53, "DD-PBE0": 3.7, "DD-RSH-CAM": 4.53, "G₀W₀ on r²SCAN": 3.18}], "agreement": {"margin": 0.1, "all methods": {"on_each_member's_sign": {"agree": 2, "disagree": 0}, "on_each_pair's_order": {"agree": 1, "disagree": 0}}, "TASK against r²SCAN": {"on_each_member's_sign": {"agree": 2, "disagree": 0}, "on_each_pair's_order": {"agree": 1, "disagree": 0}, "mean_difference": 1.02, "mean_absolute_difference_as_percent_of_the_mean_size": 65.1, "mean_absolute_difference_in_changes_between_members_as_percent_of_their_mean_size": 22.7}, "HSE06 against r²SCAN": {"on_each_member's_sign": {"agree": 2, "disagree": 0}, "on_each_pair's_order": {"agree": 1, "disagree": 0}, "mean_difference": 1.17, "mean_absolute_difference_as_percent_of_the_mean_size": 75.0, "mean_absolute_difference_in_changes_between_members_as_percent_of_their_mean_size": 9.1}, "HISS against r²SCAN": {"on_each_member's_sign": {"agree": 2, "disagree": 0}, "on_each_pair's_order": {"agree": 1, "disagree": 0}, "mean_difference": 2.09, "mean_absolute_difference_as_percent_of_the_mean_size": 134.0, "mean_absolute_difference_in_changes_between_members_as_percent_of_their_mean_size": 9.1}, "DD-PBE0 against r²SCAN": {"on_each_member's_sign": {"agree": 2, "disagree": 0}, "on_each_pair's_order": {"agree": 1, "disagree": 0}, "mean_difference": 2.28, "mean_absolute_difference_as_percent_of_the_mean_size": 145.8, "mean_absolute_difference_in_changes_between_members_as_percent_of_their_mean_size": 22.7}, "DD-RSH-CAM against r²SCAN": {"on_each_member's_sign": {"agree": 2, "disagree": 0}, "on_each_pair's_order": {"agree": 1, "disagree": 0}, "mean_difference": 3.08, "mean_absolute_difference_as_percent_of_the_mean_size": 197.4, "mean_absolute_difference_in_changes_between_members_as_percent_of_their_mean_size": 0.0}, "G₀W₀ on r²SCAN against r²SCAN": {"on_each_member's_sign": {"agree": 2, "disagree": 0}, "on_each_pair's_order": {"agree": 1, "disagree": 0}, "mean_difference": 1.73, "mean_absolute_difference_as_percent_of_the_mean_size": 110.6, "mean_absolute_difference_in_changes_between_members_as_percent_of_their_mean_size": 4.5}}}, {"quantity": "valence edge against a reference at the O atoms, in eV", "methods_and_checks": ["Plane-wave PAW calculations in the DFT code, on periodic amorphous cells of about 72 metal atoms, which a learned potential quenched and r²SCAN relaxed. The other methods are single points there, and the nuclei are at rest. DD-PBE0 has 1/ε∞ of exact exchange, and HISS is a double range-separated hybrid. DD-RSH-CAM has Thomas and Fermi's range here, counting the d shells, which isn't fitted to ε(q) as the published method's is. Each value is from six to eight cells, which the methods share, so they can agree on a difference that is only the cells' scatter. Cells that began to crystallise were dropped, and r²SCAN aged the rest by keeping the lower forms that passing defects set off. Real films are sputtered or grown, and not quenched. An edge's zero is the electrostatic potential within 0.5 Å of the O nuclei, less the free atom's, as a mean. It depends on the PAW datasets, so only changes between films in one method mean anything. Those aren't band offsets, since the zero moves with O's neighbours, as a core level does. Before any ageing, eight cells of InGaZnO₄ that were three times as large had mean gaps at Γ 11 ± 4% narrower in r²SCAN and 7 ± 2% in HSE06 than eight of this size (with standard errors). So the gap isn't converged in size, probably since a larger cell holds a deeper tail state."], "members": [{"member": "In:Ga:Zn = 1:3:2, cooled at 10 K/ps", "note": "r²SCAN's standard error over 8 cells is 0.03. The two DD hybrids take 1/ε∞ = 0.294.", "r²SCAN": -10.12, "TASK": -10.61, "HSE06": -10.96, "HISS": -11.97, "DD-PBE0": -11.69, "DD-RSH-CAM": -12.49}, {"member": "In:Ga:Zn = 1:3:6, cooled at 10 K/ps", "note": "r²SCAN's standard error over 8 cells is 0.04. The two DD hybrids take 1/ε∞ = 0.288.", "r²SCAN": -10.04, "TASK": -10.52, "HSE06": -10.91, "HISS": -11.92, "DD-PBE0": -11.6, "DD-RSH-CAM": -12.46}], "agreement": {"margin": 0.09, "all methods": {"on_each_member's_sign": {"agree": 2, "disagree": 0}, "on_each_pair's_order": {"agree": 0, "disagree": 0, "too_close_to_tell": 1}}, "TASK against r²SCAN": {"on_each_member's_sign": {"agree": 2, "disagree": 0}, "on_each_pair's_order": {"agree": 0, "disagree": 0, "too_close_to_tell": 1}, "mean_difference": -0.485, "mean_absolute_difference_as_percent_of_the_mean_size": 4.8, "mean_absolute_difference_in_changes_between_members_as_percent_of_their_mean_size": null}, "HSE06 against r²SCAN": {"on_each_member's_sign": {"agree": 2, "disagree": 0}, "on_each_pair's_order": {"agree": 0, "disagree": 0, "too_close_to_tell": 1}, "mean_difference": -0.855, "mean_absolute_difference_as_percent_of_the_mean_size": 8.5, "mean_absolute_difference_in_changes_between_members_as_percent_of_their_mean_size": null}, "HISS against r²SCAN": {"on_each_member's_sign": {"agree": 2, "disagree": 0}, "on_each_pair's_order": {"agree": 0, "disagree": 0, "too_close_to_tell": 1}, "mean_difference": -1.87, "mean_absolute_difference_as_percent_of_the_mean_size": 18.5, "mean_absolute_difference_in_changes_between_members_as_percent_of_their_mean_size": null}, "DD-PBE0 against r²SCAN": {"on_each_member's_sign": {"agree": 2, "disagree": 0}, "on_each_pair's_order": {"agree": 0, "disagree": 0, "too_close_to_tell": 1}, "mean_difference": -1.57, "mean_absolute_difference_as_percent_of_the_mean_size": 15.5, "mean_absolute_difference_in_changes_between_members_as_percent_of_their_mean_size": null}, "DD-RSH-CAM against r²SCAN": {"on_each_member's_sign": {"agree": 2, "disagree": 0}, "on_each_pair's_order": {"agree": 0, "disagree": 0, "too_close_to_tell": 1}, "mean_difference": -2.4, "mean_absolute_difference_as_percent_of_the_mean_size": 23.8, "mean_absolute_difference_in_changes_between_members_as_percent_of_their_mean_size": null}}}, {"quantity": "conduction edge against a reference at the O atoms, in eV", "methods_and_checks": ["Plane-wave PAW calculations in the DFT code, on periodic amorphous cells of about 72 metal atoms, which a learned potential quenched and r²SCAN relaxed. The other methods are single points there, and the nuclei are at rest. DD-PBE0 has 1/ε∞ of exact exchange, and HISS is a double range-separated hybrid. DD-RSH-CAM has Thomas and Fermi's range here, counting the d shells, which isn't fitted to ε(q) as the published method's is. Each value is from six to eight cells, which the methods share, so they can agree on a difference that is only the cells' scatter. Cells that began to crystallise were dropped, and r²SCAN aged the rest by keeping the lower forms that passing defects set off. Real films are sputtered or grown, and not quenched. An edge's zero is the electrostatic potential within 0.5 Å of the O nuclei, less the free atom's, as a mean. It depends on the PAW datasets, so only changes between films in one method mean anything. Those aren't band offsets, since the zero moves with O's neighbours, as a core level does."], "members": [{"member": "In:Ga:Zn = 1:3:2, cooled at 10 K/ps", "note": "r²SCAN's standard error over 8 cells is 0.009. The two DD hybrids take 1/ε∞ = 0.294.", "r²SCAN": -8.45, "TASK": -7.89, "HSE06": -8.13, "HISS": -8.21, "DD-PBE0": -7.72, "DD-RSH-CAM": -7.74}, {"member": "In:Ga:Zn = 1:3:6, cooled at 10 K/ps", "note": "r²SCAN's standard error over 8 cells is 0.01. The two DD hybrids take 1/ε∞ = 0.288.", "r²SCAN": -8.6, "TASK": -8.08, "HSE06": -8.28, "HISS": -8.39, "DD-PBE0": -7.9, "DD-RSH-CAM": -7.93}], "agreement": {"margin": 0.03, "all methods": {"on_each_member's_sign": {"agree": 2, "disagree": 0}, "on_each_pair's_order": {"agree": 1, "disagree": 0}}, "TASK against r²SCAN": {"on_each_member's_sign": {"agree": 2, "disagree": 0}, "on_each_pair's_order": {"agree": 1, "disagree": 0}, "mean_difference": 0.54, "mean_absolute_difference_as_percent_of_the_mean_size": 6.3, "mean_absolute_difference_in_changes_between_members_as_percent_of_their_mean_size": 26.7}, "HSE06 against r²SCAN": {"on_each_member's_sign": {"agree": 2, "disagree": 0}, "on_each_pair's_order": {"agree": 1, "disagree": 0}, "mean_difference": 0.32, "mean_absolute_difference_as_percent_of_the_mean_size": 3.8, "mean_absolute_difference_in_changes_between_members_as_percent_of_their_mean_size": 0.0}, "HISS against r²SCAN": {"on_each_member's_sign": {"agree": 2, "disagree": 0}, "on_each_pair's_order": {"agree": 1, "disagree": 0}, "mean_difference": 0.225, "mean_absolute_difference_as_percent_of_the_mean_size": 2.6, "mean_absolute_difference_in_changes_between_members_as_percent_of_their_mean_size": 20.0}, "DD-PBE0 against r²SCAN": {"on_each_member's_sign": {"agree": 2, "disagree": 0}, "on_each_pair's_order": {"agree": 1, "disagree": 0}, "mean_difference": 0.715, "mean_absolute_difference_as_percent_of_the_mean_size": 8.4, "mean_absolute_difference_in_changes_between_members_as_percent_of_their_mean_size": 20.0}, "DD-RSH-CAM against r²SCAN": {"on_each_member's_sign": {"agree": 2, "disagree": 0}, "on_each_pair's_order": {"agree": 1, "disagree": 0}, "mean_difference": 0.69, "mean_absolute_difference_as_percent_of_the_mean_size": 8.1, "mean_absolute_difference_in_changes_between_members_as_percent_of_their_mean_size": 26.7}}}, {"quantity": "electron's effective mass, in m₀", "methods_and_checks": ["Plane-wave PAW calculations in the DFT code, on periodic amorphous cells of about 72 metal atoms, which a learned potential quenched and r²SCAN relaxed. The other methods are single points there, and the nuclei are at rest. Each value is from six to eight cells, which the methods share, so they can agree on a difference that is only the cells' scatter. Cells that began to crystallise were dropped, and r²SCAN aged the rest by keeping the lower forms that passing defects set off. Real films are sputtered or grown, and not quenched. The mass is the mean of three at the conduction band's minimum, with no carriers."], "members": [{"member": "In:Ga:Zn = 1:3:2, cooled at 10 K/ps", "note": "r²SCAN's standard error over 8 cells is 0.002.", "r²SCAN": 0.258, "TASK": 0.315, "HSE06": 0.281}, {"member": "In:Ga:Zn = 1:3:6, cooled at 10 K/ps", "note": "r²SCAN's standard error over 8 cells is 0.002.", "r²SCAN": 0.246, "TASK": 0.308, "HSE06": 0.278}], "agreement": {"margin": 0.004, "all methods": {"on_each_member's_sign": {"agree": 2, "disagree": 0}, "on_each_pair's_order": {"agree": 0, "disagree": 0, "too_close_to_tell": 1}}, "TASK against r²SCAN": {"on_each_member's_sign": {"agree": 2, "disagree": 0}, "on_each_pair's_order": {"agree": 1, "disagree": 0}, "mean_difference": 0.0595, "mean_absolute_difference_as_percent_of_the_mean_size": 23.6, "mean_absolute_difference_in_changes_between_members_as_percent_of_their_mean_size": 41.7}, "HSE06 against r²SCAN": {"on_each_member's_sign": {"agree": 2, "disagree": 0}, "on_each_pair's_order": {"agree": 0, "disagree": 0, "too_close_to_tell": 1}, "mean_difference": 0.0275, "mean_absolute_difference_as_percent_of_the_mean_size": 10.9, "mean_absolute_difference_in_changes_between_members_as_percent_of_their_mean_size": 75.0}}}, {"quantity": "optical permittivity ε∞", "methods_and_checks": ["Plane-wave PAW calculations in the DFT code, on periodic amorphous cells of about 72 metal atoms, which a learned potential quenched and r²SCAN relaxed. The other methods are single points there, and the nuclei are at rest. Each value is from six to eight cells, which the methods share, so they can agree on a difference that is only the cells' scatter. Cells that began to crystallise were dropped, and r²SCAN aged the rest by keeping the lower forms that passing defects set off. Real films are sputtered or grown, and not quenched. DD-PBE0's share of exact exchange is here 1.11 over r²SCAN's ε∞ of the cell."], "members": [{"member": "In:Ga:Zn = 1:3:2, cooled at 10 K/ps", "note": "r²SCAN's standard error over 8 cells is 0.02.", "r²SCAN": 3.79, "DD-PBE0": 3.4}, {"member": "In:Ga:Zn = 1:3:6, cooled at 10 K/ps", "note": "r²SCAN's standard error over 8 cells is 0.02.", "r²SCAN": 3.93, "DD-PBE0": 3.47}], "agreement": {"margin": 0.05, "DD-PBE0 against r²SCAN": {"on_each_member's_sign": {"agree": 2, "disagree": 0}, "on_each_pair's_order": {"agree": 1, "disagree": 0}, "mean_difference": -0.425, "mean_absolute_difference_as_percent_of_the_mean_size": 11.0, "mean_absolute_difference_in_changes_between_members_as_percent_of_their_mean_size": 50.0}}}, {"quantity": "ions' part of the static permittivity", "methods_and_checks": ["Plane-wave PAW calculations in the DFT code, on periodic amorphous cells of about 72 metal atoms, which a learned potential quenched and r²SCAN relaxed. The other methods are single points there, and the nuclei are at rest. Each value is from six to eight cells, which the methods share, so they can agree on a difference that is only the cells' scatter. Cells that began to crystallise were dropped, and r²SCAN aged the rest by keeping the lower forms that passing defects set off. Real films are sputtered or grown, and not quenched. The ions' part is harmonic and at fixed strain, and one soft mode can raise it greatly, so a film's is its cells' median."], "members": [{"member": "In:Ga:Zn = 1:3:2, cooled at 10 K/ps", "note": "r²SCAN's standard error over 8 cells is 0.4.", "r²SCAN": 7.9}, {"member": "In:Ga:Zn = 1:3:6, cooled at 10 K/ps", "note": "r²SCAN's standard error over 8 cells is 0.3.", "r²SCAN": 8.2}]}, {"quantity": "density, in g/cm³", "methods_and_checks": ["Plane-wave PAW calculations in the DFT code, on periodic amorphous cells of about 72 metal atoms, which a learned potential quenched and r²SCAN relaxed. The other methods are single points there, and the nuclei are at rest. Each value is from six to eight cells, which the methods share, so they can agree on a difference that is only the cells' scatter. Cells that began to crystallise were dropped, and r²SCAN aged the rest by keeping the lower forms that passing defects set off. Real films are sputtered or grown, and not quenched."], "members": [{"member": "In:Ga:Zn = 1:3:2, cooled at 10 K/ps", "note": "r²SCAN's standard error over 8 cells is 0.03.", "r²SCAN": 5.48}, {"member": "In:Ga:Zn = 1:3:6, cooled at 10 K/ps", "note": "r²SCAN's standard error over 8 cells is 0.04.", "r²SCAN": 5.44}]}, {"quantity": "mean In–O bond, in Å", "methods_and_checks": ["Plane-wave PAW calculations in the DFT code, on periodic amorphous cells of about 72 metal atoms, which a learned potential quenched and r²SCAN relaxed. The other methods are single points there, and the nuclei are at rest. Each value is from six to eight cells, which the methods share, so they can agree on a difference that is only the cells' scatter. Cells that began to crystallise were dropped, and r²SCAN aged the rest by keeping the lower forms that passing defects set off. Real films are sputtered or grown, and not quenched. A metal atom is bonded to each O within 2.65 Å for In, 2.4 for Ga and 2.5 for Zn."], "members": [{"member": "In:Ga:Zn = 1:3:2, cooled at 10 K/ps", "note": "r²SCAN's standard error over 8 cells is 0.004.", "r²SCAN": 2.171}, {"member": "In:Ga:Zn = 1:3:6, cooled at 10 K/ps", "note": "r²SCAN's standard error over 8 cells is 0.008.", "r²SCAN": 2.172}]}, {"quantity": "mean Ga–O bond, in Å", "methods_and_checks": ["Plane-wave PAW calculations in the DFT code, on periodic amorphous cells of about 72 metal atoms, which a learned potential quenched and r²SCAN relaxed. The other methods are single points there, and the nuclei are at rest. Each value is from six to eight cells, which the methods share, so they can agree on a difference that is only the cells' scatter. Cells that began to crystallise were dropped, and r²SCAN aged the rest by keeping the lower forms that passing defects set off. Real films are sputtered or grown, and not quenched. A metal atom is bonded to each O within 2.65 Å for In, 2.4 for Ga and 2.5 for Zn."], "members": [{"member": "In:Ga:Zn = 1:3:2, cooled at 10 K/ps", "note": "r²SCAN's standard error over 8 cells is 0.003.", "r²SCAN": 1.879}, {"member": "In:Ga:Zn = 1:3:6, cooled at 10 K/ps", "note": "r²SCAN's standard error over 8 cells is 0.004.", "r²SCAN": 1.871}]}, {"quantity": "mean Zn–O bond, in Å", "methods_and_checks": ["Plane-wave PAW calculations in the DFT code, on periodic amorphous cells of about 72 metal atoms, which a learned potential quenched and r²SCAN relaxed. The other methods are single points there, and the nuclei are at rest. Each value is from six to eight cells, which the methods share, so they can agree on a difference that is only the cells' scatter. Cells that began to crystallise were dropped, and r²SCAN aged the rest by keeping the lower forms that passing defects set off. Real films are sputtered or grown, and not quenched. A metal atom is bonded to each O within 2.65 Å for In, 2.4 for Ga and 2.5 for Zn."], "members": [{"member": "In:Ga:Zn = 1:3:2, cooled at 10 K/ps", "note": "r²SCAN's standard error over 8 cells is 0.004.", "r²SCAN": 2.01}, {"member": "In:Ga:Zn = 1:3:6, cooled at 10 K/ps", "note": "r²SCAN's standard error over 8 cells is 0.004.", "r²SCAN": 2.006}]}, {"quantity": "mean number of bonds of In", "methods_and_checks": ["Plane-wave PAW calculations in the DFT code, on periodic amorphous cells of about 72 metal atoms, which a learned potential quenched and r²SCAN relaxed. The other methods are single points there, and the nuclei are at rest. Each value is from six to eight cells, which the methods share, so they can agree on a difference that is only the cells' scatter. Cells that began to crystallise were dropped, and r²SCAN aged the rest by keeping the lower forms that passing defects set off. Real films are sputtered or grown, and not quenched. A metal atom is bonded to each O within 2.65 Å for In, 2.4 for Ga and 2.5 for Zn."], "members": [{"member": "In:Ga:Zn = 1:3:2, cooled at 10 K/ps", "note": "r²SCAN's standard error over 8 cells is 0.07.", "r²SCAN": 5.41}, {"member": "In:Ga:Zn = 1:3:6, cooled at 10 K/ps", "note": "r²SCAN's standard error over 8 cells is 0.09.", "r²SCAN": 5.34}]}, {"quantity": "mean number of bonds of Ga", "methods_and_checks": ["Plane-wave PAW calculations in the DFT code, on periodic amorphous cells of about 72 metal atoms, which a learned potential quenched and r²SCAN relaxed. The other methods are single points there, and the nuclei are at rest. Each value is from six to eight cells, which the methods share, so they can agree on a difference that is only the cells' scatter. Cells that began to crystallise were dropped, and r²SCAN aged the rest by keeping the lower forms that passing defects set off. Real films are sputtered or grown, and not quenched. A metal atom is bonded to each O within 2.65 Å for In, 2.4 for Ga and 2.5 for Zn."], "members": [{"member": "In:Ga:Zn = 1:3:2, cooled at 10 K/ps", "note": "r²SCAN's standard error over 8 cells is 0.03.", "r²SCAN": 4.24}, {"member": "In:Ga:Zn = 1:3:6, cooled at 10 K/ps", "note": "r²SCAN's standard error over 8 cells is 0.03.", "r²SCAN": 4.15}]}, {"quantity": "mean number of bonds of Zn", "methods_and_checks": ["Plane-wave PAW calculations in the DFT code, on periodic amorphous cells of about 72 metal atoms, which a learned potential quenched and r²SCAN relaxed. The other methods are single points there, and the nuclei are at rest. Each value is from six to eight cells, which the methods share, so they can agree on a difference that is only the cells' scatter. Cells that began to crystallise were dropped, and r²SCAN aged the rest by keeping the lower forms that passing defects set off. Real films are sputtered or grown, and not quenched. A metal atom is bonded to each O within 2.65 Å for In, 2.4 for Ga and 2.5 for Zn."], "members": [{"member": "In:Ga:Zn = 1:3:2, cooled at 10 K/ps", "note": "r²SCAN's standard error over 8 cells is 0.04.", "r²SCAN": 4.19}, {"member": "In:Ga:Zn = 1:3:6, cooled at 10 K/ps", "note": "r²SCAN's standard error over 8 cells is 0.03.", "r²SCAN": 4.13}]}, {"quantity": "mean number of bonds of O", "methods_and_checks": ["Plane-wave PAW calculations in the DFT code, on periodic amorphous cells of about 72 metal atoms, which a learned potential quenched and r²SCAN relaxed. The other methods are single points there, and the nuclei are at rest. Each value is from six to eight cells, which the methods share, so they can agree on a difference that is only the cells' scatter. Cells that began to crystallise were dropped, and r²SCAN aged the rest by keeping the lower forms that passing defects set off. Real films are sputtered or grown, and not quenched. A metal atom is bonded to each O within 2.65 Å for In, 2.4 for Ga and 2.5 for Zn."], "members": [{"member": "In:Ga:Zn = 1:3:2, cooled at 10 K/ps", "note": "r²SCAN's standard error over 8 cells is 0.02.", "r²SCAN": 3.31}, {"member": "In:Ga:Zn = 1:3:6, cooled at 10 K/ps", "note": "r²SCAN's standard error over 8 cells is 0.03.", "r²SCAN": 3.55}]}]}